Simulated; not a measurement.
{"formula": "LaMg3Ag2", "space_group": "P6/mmm", "property": "plasma frequency and Fermi velocity", "method": {"name": "r²SCAN", "program": "The DFT code and BoltzTraP2 26.3.1", "known_error": "In our tests on 28 metals, its plasma frequencies missed the measured ones by 13% in the median and were mostly too high, most of all in the magnets Fe and FeSn, at 1.7 and 2.6 times the measured."}, "notes": ["BoltzTraP2 interpolated the bands from 780 irreducible k-points. The sums over the Fermi surface are at 300 K, without spin–orbit coupling. The plasma frequency is Drude's, unscreened. All electrons are taken to have one mean free path λ, which isn't calculated. Correlations that make electrons heavier are left out."], "values": {"plasma_frequency_eV": 4.65, "rms_fermi_velocity_1e5_m_per_s": 5.37, "resistivity_times_mean_free_path_1e-16_ohm_m2": 13.1, "lowest_plasma_frequency_eV": 3.94, "highest_plasma_frequency_eV": 5.81, "resistivity_times_mean_free_path_along_best_axis_1e-16_ohm_m2": 9.05, "resistivity_times_mean_free_path_along_worst_axis_1e-16_ohm_m2": 16.9}, "structure": {"cell": {"a": 5.919, "c": 4.578}, "sites": [["La", "1a", 0, 0, 0], ["Mg", "3g", 0.5, 0, 0.5], ["Ag", "2c", "1/3", "2/3", 0]], "relaxed_in": "r²SCAN", "starting_structure": "a calculated one from the Alexandria database"}, "ground_state": {"method": "r²SCAN", "program": "dft", "energy_above_hull_meV_per_atom": 0, "magnetic_order": "none"}, "notes_on_the_results": {"notes": ["The plasma frequency is 3.94 eV in the ab plane and 5.81 along c, with a root mean square of 4.65. On their own k-mesh, these sums have 0.66 states per eV and atom at the Fermi level.", "The resistivity times λ is 16.9 × 10⁻¹⁶ Ω m² in the ab plane and 9.05 along c, with a harmonic mean of 13.1."]}, "run_times": {"this_property": ["r²SCAN single point with band energies, 2 runs (6 atoms, 441 k-points): 11 s (bands at 60 k-points) and 17 s (bands at 128 k-points) on 4 vCPUs (AMD EPYC).", "r²SCAN single point with band energies, 5 runs (6 atoms, 441 k-points): from 6 s (bands at 320 k-points) to 13 s (bands at 780 k-points) on 16 vCPUs (AMD EPYC), summing to 48 s.", "BoltzTraP2, band interpolation and Boltzmann transport, 4 runs (6 atoms, 5 bands): from 5 s (60 irreducible k-points) to 11 s (780 irreducible k-points) on 4 vCPUs (AMD EPYC), summing to 30 s.", "Together these used 17 vCPU-minutes."]}}